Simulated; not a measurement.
{"formula": "YSc2In3Se6", "space_group": "C2/m", "property": "point defect", "of": {"defect": "In vacancy", "site": ["In", "4h", 0, 0.1625, 0.5]}, "method": {"name": "r²SCAN+rVV10 supercell at one k-point, searched from several starting structures in PBEsol, corrected for its size, and set against HSE06's band edges", "program": "VASP 6.6.1, with our DFT code for the band edges and the permittivity, and pydefect 0.10.1 for the correction"}, "notes": ["Charges from +1 to −1 were calculated, in a supercell of 48 atoms whose images lie 11.2 Å apart. There, at one mean-value k-point, away from Γ, VASP relaxed seven defect structures with PBEsol, and then, with r²SCAN+rVV10, the best at each charge that the defect held. A relaxation stops, often at its first step in the second functional, once it is predicted to gain under 4 meV more in the first or 8 meV in the second, and that gain is counted. One that runs out of steps may have up to 50 meV left. The size correction (after Kumagai and Oba) uses a static permittivity of 30 to 54 by axis. Of two sites it is on the one that is lowest at a charge of −1, by 0.02 eV in PBEsol. Its other charges were started only there, and on another site its levels may differ."], "caution": "Some of these results are doubtful; see the notes after them.", "structure": {"cell": {"a": 6.879, "b": 11.895, "c": 7.959, "beta": 106.67}, "sites": [["Y", "2a", 0, 0, 0], ["Sc", "4g", 0, 0.3332, 0], ["In", "2d", 0, 0.5, 0.5], ["In", "4h", 0, 0.1625, 0.5], ["Se", "4i", 0.2799, 0, 0.7994], ["Se", "8j", 0.2414, 0.1733, 0.2053]], "relaxed_in": "r²SCAN+rVV10", "starting_structure": "a calculated one from the Alexandria database"}, "values": {"host_band_gap_eV": 0.73, "stable_charges": [0, -1], "transition_levels": [{"charges": "0/-1", "above_valence_band_eV": 0.0, "below_conduction_band_eV": 0.73, "kind": "shallow acceptor"}], "formation_energy_with_fermi_level_at_valence_band_top_eV": {"0": -0.2, "-1": -0.2}, "formation_energy_with_fermi_level_in_mid_gap_eV": -0.56, "growth_for_these_energies": {"favours_the_defect": "most", "chemical_potentials_from_elements_at_0_K_eV": {"In": 0.0}, "in_equilibrium_with": ["the phases into which the crystal would decompose, in its place", "elemental In"]}}, "ground_state": {"method": "r²SCAN+rVV10", "program": "our DFT code", "energy_above_hull_meV_per_atom": 40, "magnetic_order": "none"}, "notes_on_the_results": {"notes": ["Its formation energy is below zero at every Fermi level, so either the crystal takes up this defect in bulk, or a competing phase that would limit it isn't listed.", "Aligned by the mean electrostatic potential, HSE06's valence-band top lies 0.09 eV below r²SCAN+rVV10's, and its conduction-band bottom 0.18 eV above r²SCAN+rVV10's, whose gap is 0.46 eV with the supercell's settings. Unless it is said below, a deep level stays put while those edges move, so its depth changes by that edge's shift.", "The level (0/−1) is shallow: no deeper state of its hole was found by a search that began in PBEsol, and a hydrogen-like model with a calculated band mass of 0.22 free-electron masses binds it by under 0.01 eV.", "At a charge of −1, its 6 nearest Se (at first 3.18 to 3.24 Å away) move by under 0.05 Å on average, and its nearest In (at first 3.87 Å away) moves about 0.1 Å inwards.", "These energies put the crystal 40 meV per atom above its competing phases of other formulas, so it is taken as level with them, which narrows the chemical potentials' range or fixes them.", "The remaining notes are on the crystal's structure and ground state.", "In r²SCAN+rVV10, a gap as narrow as this crystal's is often half the real one, or less."], "on_the_method": {"known_error": "This sort of defect wasn't checked systematically, but donors' levels deeper than 0.1 eV were 0.4 eV from measured ones on average, and anion vacancies' 0.6 eV; formation energies were 0.5 eV off for Schottky and Frenkel pairs, nearly all in halides, and a like calculation of neutral oxygen vacancies was 0.8 eV off."}}, "run_times": {"this_property": ["Our DFT code, r²SCAN single point (12 atoms, 30 k-points): 13 s on 4 vCPUs (AMD EPYC).", "Our DFT code, r²SCAN single point (12 atoms, 160 k-points): 11 s on 16 vCPUs (AMD EPYC).", "Our DFT code, r²SCAN single point with band energies, 2 runs (12 atoms, 84 k-points): 10 s (bands at 36 k-points) and 17 s (bands at 135 k-points) on 16 vCPUs (AMD EPYC).", "Our DFT code, HSE06 single point with band energies (12 atoms, 48 k-points, bands at 4 k-points): 3.6 min on 16 vCPUs (AMD EPYC).", "Our DFT code, r²SCAN single point with band energies (12 atoms, 63 k-points, bands at 4 k-points): 14 s on 4 vCPUs (AMD EPYC).", "Our DFT code, r²SCAN DFPT Γ-point phonons, permittivity and Born charges with their ground state (12 atoms, 84 k-points, 525-point k-mesh for the density and further k-points of its own for the field's response): 5.2 min on 16 vCPUs (AMD EPYC).", "pydefect, finite-size charge corrections, 6 runs: 2 s each on 4 vCPUs, summing to 12 s.", "Its runs, timed or not, include those on the perfect crystal, and any on an element, but not those behind its hull of competing phases."]}}